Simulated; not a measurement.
{"formula": "Ca3Ag2Au2", "space_group": "Cmmm", "property": "plasma frequency and Fermi velocity", "method": {"name": "r²SCAN", "program": "The DFT code and BoltzTraP2 26.3.1", "known_error": "In our tests on 28 metals, its plasma frequencies missed the measured ones by 13% in the median and were mostly too high, most of all in the magnets Fe and FeSn, at 1.7 and 2.6 times the measured."}, "notes": ["BoltzTraP2 interpolated the bands from 495 irreducible k-points. The sums over the Fermi surface are at 300 K, without spin–orbit coupling. The plasma frequency is Drude's, unscreened. All electrons are taken to have one mean free path λ, which isn't calculated. Correlations that make electrons heavier are left out."], "values": {"plasma_frequency_eV": 4.71, "rms_fermi_velocity_1e5_m_per_s": 6.67, "resistivity_times_mean_free_path_1e-16_ohm_m2": 16.9, "lowest_plasma_frequency_eV": 4.42, "highest_plasma_frequency_eV": 5.22, "resistivity_times_mean_free_path_along_best_axis_1e-16_ohm_m2": 13.8, "resistivity_times_mean_free_path_along_worst_axis_1e-16_ohm_m2": 20.7}, "structure": {"cell": {"a": 4.281, "b": 21.05, "c": 3.793}, "sites": [["Ca", "2a", 0, 0, 0], ["Ca", "4i", 0, 0.1682, 0], ["Ag", "4j", 0, 0.4285, 0.5], ["Au", "4j", 0, 0.2939, 0.5]], "relaxed_in": "r²SCAN", "starting_structure": "a calculated one from the Alexandria database"}, "ground_state": {"method": "r²SCAN", "program": "dft", "energy_above_hull_meV_per_atom": 96, "magnetic_order": "none"}, "notes_on_the_results": {"notes": ["The plasma frequency is 5.22 eV along b, 4.46 along a and 4.42 along c, with a root mean square of 4.71. On their own k-mesh, these sums have 0.47 states per eV and atom at the Fermi level.", "The resistivity times λ is 13.8 × 10⁻¹⁶ Ω m² along b, 17.6 along a and 20.7 along c, with a harmonic mean of 16.9."]}, "run_times": {"this_property": ["r²SCAN single point with band energies (7 atoms, 288 k-points, bands at 96 k-points): 11 s on 4 vCPUs (AMD EPYC).", "r²SCAN single point with band energies, 4 runs (7 atoms, 288 k-points): from 10 s to 12 s (both of those: bands at 320 k-points) on 16 vCPUs (AMD EPYC), summing to 46 s.", "BoltzTraP2, band interpolation and Boltzmann transport, 3 runs (7 atoms, 5 bands): from 12 s (96 irreducible k-points) to 12 s (495 irreducible k-points) on 4 vCPUs (Intel Xeon), summing to 36 s.", "Together these used 15 vCPU-minutes."]}}